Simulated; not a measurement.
{"formula": "HfTa5Nb4", "space_group": "P4/mmm", "property": "electric field gradients and quadrupole couplings", "method": {"name": "r²SCAN", "program": "dft", "known_error": "In our tests on 74 crystals, 83 quadrupole couplings of various elements lay typically 10% from the measured ones, and within 25% four times in five, though small ones can be far off."}, "notes": ["The gradients are for atoms at rest. Vzz is the tensor's principal value of largest size. A coupling is the size of eQVzz/h, for the isotope's tabulated quadrupole moment Q (Stone, IAEA, INDC(NDS)-0833, 2021). A site's number counts its element's sites in the structure's order.", "Spin–orbit coupling is left out, which can move the gradients at and beside Hf and Ta. In our tests it moved some heavy elements' by next to nothing, and Bi's in Bi₂Se₃ by over half."], "caution": "Some of these results are doubtful; see the notes after them.", "values": {"sites": {"Hf": {"Vzz_1e21_V_per_m2": -6.09, "asymmetry": 0.0, "isotope": "177Hf", "quadrupole_coupling_size_MHz": 496, "highest_NQR_line_MHz": 106}, "Ta1": {"Vzz_1e21_V_per_m2": 1.24, "asymmetry": 0.0, "isotope": "181Ta", "quadrupole_coupling_size_MHz": 95.2, "highest_NQR_line_MHz": 20.4}, "Ta2": {"Vzz_1e21_V_per_m2": 6.76, "asymmetry": 0.0, "isotope": "181Ta", "quadrupole_coupling_size_MHz": 518, "highest_NQR_line_MHz": 111}, "Ta3": {"Vzz_1e21_V_per_m2": -4.71, "asymmetry": 0.0, "isotope": "181Ta", "quadrupole_coupling_size_MHz": 361, "highest_NQR_line_MHz": 77.4}, "Nb1": {"Vzz_1e21_V_per_m2": 2.5, "asymmetry": 0.0, "Vzz_axis": "along c", "isotope": "93Nb", "quadrupole_coupling_size_MHz": 19.3, "highest_NQR_line_MHz": 3.22}, "Nb2": {"Vzz_1e21_V_per_m2": -0.63, "asymmetry": 0.0, "Vzz_axis": "along c", "isotope": "93Nb", "quadrupole_coupling_size_MHz": 4.85, "highest_NQR_line_MHz": 0.808}}}, "structure": {"cell": {"a": 3.316, "c": 16.783}, "sites": [["Hf", "1a", 0, 0, 0], ["Ta", "1d", 0.5, 0.5, 0.5], ["Ta", "2h", 0.5, 0.5, 0.1126], ["Ta", "2h", 0.5, 0.5, 0.303], ["Nb", "2g", 0, 0, 0.2049], ["Nb", "2g", 0, 0, 0.4022]], "relaxed_in": "r²SCAN", "starting_structure": "a calculated one from the Alexandria database"}, "ground_state": {"method": "r²SCAN", "program": "dft", "energy_above_hull_meV_per_atom": 42, "magnetic_order": "none"}, "notes_on_the_results": {"notes": ["By Löwdin's projections, Nb1's d orbitals hold 4.47 electrons, and dxy + dx²−y² − (dxz + dyz)/2 − dz² is +0.05, with z along the axis of Vzz; Nb2's d orbitals hold 4.40 electrons, and dxy + dx²−y² − (dxz + dyz)/2 − dz² is −0.02, with z along the axis of Vzz. These counts move charge from anions to cations, so they compare only between sites with like neighbours, and to about 0.03 electron. A positive imbalance makes Vzz more positive, but uneven p orbitals, which aren't counted, often outweigh it.", "At Hf, Ta1, Ta2 and Ta3, a coarser mesh of k-points may change the gradient by up to a quarter, or by 0.04 × 10²¹ V/m² where it is small."]}, "run_times": {"this_property": ["r²SCAN single point with electric field gradients (10 atoms, 2,166 k-points): 21 s on 16 vCPUs (AMD EPYC).", "r²SCAN single point with electric field gradients (10 atoms, 1,024 k-points): 37 s on 4 vCPUs (AMD EPYC).", "r²SCAN single point (10 atoms, 484 k-points): 27 s on 4 vCPUs (AMD EPYC).", "Together these used 9.9 vCPU-minutes."]}}